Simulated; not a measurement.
{"formula": "Cu2HgSnS4", "space_group": "I-42m", "property": "point defect", "of": {"defect": "Cu on Sn's site"}, "method": {"name": "HSE06 supercell at one k-point, with the atoms held where r²SCAN left them after a search in PBEsol, and corrected for its size", "program": "VASP 6.6.1, with our DFT code for the band gap and the permittivities, our DFT code for the step to the valence-band top, and pydefect 0.10.1 for the correction", "known_error": "This sort of defect wasn't checked systematically, but donors' levels deeper than 0.1 eV were 0.3 eV from measured ones on average, and anion vacancies' 0.5 eV; those tests had no host whose gap r²SCAN closes. Any check of this hybrid's levels against measurement, here or in the notes, used r²SCAN's step from the supercell's highest filled level to the valence-band top. None was repeated with the hybrid's own step, which is used here. That step is calculated in our DFT code, and is taken to be the same in VASP."}, "notes": ["Charges from +1 to −3 were calculated, in a supercell of 48 atoms whose images lie 10.4 Å apart. There, at one mean-value k-point, away from Γ, VASP relaxed 14 defect structures with PBEsol, and then, with r²SCAN, the best at each charge that the defect held. A relaxation stops, often at its first step in the second functional, once it is predicted to gain under 4 meV more in the first or 8 meV in the second, and that gain is counted. One that runs out of steps may have up to 50 meV left. The size correction (after Kumagai and Oba) uses a static permittivity of 18.3 to 18.4 by axis, from our DFT code's perturbation theory with r²SCAN. That functional gives this crystal next to no gap, so the permittivity is a rough one, from a coarse k-mesh that avoids the points of high symmetry.", "Each charge's spin was chosen in PBEsol, at a k-point that splits degenerate levels, so a higher one may be the true one. Only the nearest neighbours are listed, so longer bonds may be left out.", "The remaining notes are on the crystal's structure and ground state.", "r²SCAN puts Cu's and Ag's filled d levels too high, so such a compound's gap is typically 0.6 to 1.1 eV too narrow, and can close."], "caution": "Some of these results are doubtful; see the notes after them.", "structure": {"cell": {"a": 5.587, "c": 10.934}, "sites": [["Cu", "4d", 0, 0.5, 0.25], ["Hg", "2a", 0, 0, 0], ["Sn", "2b", 0, 0, 0.5], ["S", "8i", 0.2399, 0.2399, 0.3588]], "relaxed_in": "r²SCAN", "starting_structure": "a calculated one from the Materials Project"}, "values": {"host_band_gap_eV": 0.69, "stable_charges": [0, -1, -2], "transition_levels": [{"charges": "0/-1", "above_valence_band_eV": null, "below_conduction_band_eV": null}, {"charges": "-1/-2", "above_valence_band_eV": 0.46, "below_conduction_band_eV": 0.23}]}, "ground_state": {"method": "r²SCAN", "program": "our DFT code", "energy_above_hull_meV_per_atom": 6, "magnetic_order": "none"}, "notes_on_the_results": {"notes": ["VASP then ran HSE06 on three of the defect's structures and on the perfect cell, with the atoms held. Those are the states that were stable in r²SCAN or might become so, and the hybrid hasn't tested any other charge. The valence-band top is the perfect cell's highest level, moved by HSE06's own step from its k-point to the true top, and the gap of 0.7 eV is HSE06's by our DFT code. Spin–orbit coupling is left out, and may narrow that gap by up to a few tenths of an eV. The step from the perfect cell's highest filled level to the valence-band top is 0.23 eV, by two HSE06 runs in our DFT code on r²SCAN's structures: the perfect supercell at its one k-point, and the crystal's own cell on a k-mesh. Having only one k-point shifts that level, usually downwards through the exact exchange, and counting the step from it cancels that error.", "A carrier is widely spread in the hybrid. In so small a cell its exchange with itself and the size correction then make its level too deep, so that isn't settled. In our tests such acceptors came out 0.15 to 0.35 eV deeper than measured.", "As the Fermi level rises through the gap, the defect's charge goes from 0 to −1, then −2. (0/−1) isn't settled, and came out 0.12 eV above the valence-band top and 0.57 eV below the conduction-band bottom. (−1/−2) lies 0.46 eV above the valence-band top and 0.23 eV below the conduction-band bottom. No positive state was found to be stable in the gap.", "Counting from the valence-band top, the study from r²SCAN's energies, in the same gap, has (0/−1) not settled.", "At a charge of −2, with one unpaired electron and 38% of the atoms' spin on one Cu, it has 4 S at 2.29 Å, where Sn had 4 S at 2.44 Å. At a charge of −1, with two unpaired electrons and 35% of the atoms' spin on one Cu and two S, it has 4 S at 2.29 Å, where Sn had 4 S at 2.44 Å. At a charge of 0, with one unpaired electron and 35% of the atoms' spin on one Cu and one S, it has 4 S at 2.28 Å, where Sn had 4 S at 2.44 Å.", "At a charge of 0 a carrier has a wide orbital, which in so small a cell gains up to 0.13 eV too much by exchange with itself, so it may be bound that much less.", "Where Cu has a partly filled d or f shell, its levels are less sure, since its structures and spins are r²SCAN's, and a hybrid too can misplace such a shell. That near the conduction-band bottom, and at so high a charge, (−1/−2) may not lie in the gap at all, given the error of the correction for the cell's size."]}, "run_times": {"this_property": ["Our DFT code, r²SCAN single point (8 atoms, 75 k-points): 6 s on 4 vCPUs (AMD EPYC).", "Our DFT code, HSE06 single point with band energies, 2 runs (8 atoms, 5×5×5 k-mesh): 45 s (bands at 1 k-point) and 64 s (bands at 3 k-points) on 16 vCPUs (AMD EPYC).", "Our DFT code, HSE06 single point (8 atoms, 5×5×5 k-mesh): 38 s on 16 vCPUs (AMD EPYC).", "Our DFT code, r²SCAN single point with band energies (8 atoms, 147 k-points, bands at 4 k-points): 13 s on 4 vCPUs (Intel Xeon).", "Our DFT code, r²SCAN DFPT permittivity and Born charges with their ground state (8 atoms, 75 k-points): 9.5 min on 4 vCPUs (AMD EPYC).", "Our DFT code, r²SCAN DFPT Γ-point phonons with their ground state (8 atoms, 75 k-points): 7.8 min on 16 vCPUs (AMD EPYC).", "pydefect, finite-size charge corrections, 17 runs: 2 to 3 s each on 4 vCPUs (AMD EPYC), summing to 42 s.", "Our DFT code, HSE06 single point of the perfect supercell for the step to the valence-band top (48 atoms, 1 k-point): 12 s on 16 vCPUs (Intel Xeon).", "Our DFT code, HSE06 single point with band edges for the step to the valence-band top (8 atoms, 125 k-points): 13 s on 16 vCPUs (Intel Xeon).", "Its runs, timed or not, include those on the perfect crystal, and the semilocal search for the defect's structures."]}}